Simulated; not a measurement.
{"formula": "SrLaAlS4", "space_group": "P2_1/m", "property": "refractive index and optical absorption", "method": {"name": "r²SCAN by independent particles, moved to HSE06's gap, without excitons, local fields, phonons or spin–orbit coupling", "program": "dft", "known_error": "In our tests on 54 crystals with direct gaps over 1.2 eV, it missed the refractive index measured below the gap by 3% on average, while Abbe numbers were about a quarter too high, and absorption near the edge was often only half the measured."}, "notes": ["r²SCAN misplaces the f levels of La, so the transitions from or to them are unreliable.", "The onsets share the error of HSE06's gap. In our tests on 150 semiconductors to which it gave 1 to 4 eV, HSE06 missed the measured gap by 0.3 eV on average, and was up to about 1 eV too narrow in ionic ones.", "Coordinates of k are in the reciprocal axes of the conventional cell.", "The remaining notes are on the crystal's structure and ground state.", "The gap in r²SCAN is typically 20 to 30% too narrow, by our tests."], "values": {"refractive_index_at_long_wavelengths": 2.26, "electronic_permittivity": 5.11, "refractive_index_at_589_nm": 2.36, "refractive_index_at_589_nm_by_polarisation": {"along b": 2.34, "at 44° from c": 2.36, "at 27° from a": 2.38}, "birefringence_at_long_wavelengths": 0.048, "birefringence_at_589_nm": 0.042, "abbe_number": 17, "onset_of_direct_absorption_at_1_per_μm_eV": 3.5, "onset_above_band_gap_eV": 0.87, "onset_of_direct_absorption_at_10_per_μm_eV": 4.09, "direct_absorption_at_589_nm_per_μm": 0, "efficiency_of_an_ideal_solar_cell_0.5_μm_thick_by_direct_absorption_percent": 1.7}, "structure": {"cell": {"a": 6.668, "b": 6.667, "c": 8.18, "beta": 107.58}, "sites": [["Sr", "2e", 0.2366, 0.25, 0.434], ["La", "2e", 0.2776, 0.25, 0.9466], ["Al", "2e", 0.7327, 0.25, 0.8066], ["S", "2e", 0.9214, 0.25, 0.0832], ["S", "2e", 0.9314, 0.25, 0.6327], ["S", "4f", 0.4969, 0.0035, 0.246]], "relaxed_in": "r²SCAN", "starting_structure": "a calculated one from the Alexandria database"}, "ground_state": {"method": "r²SCAN", "program": "dft", "energy_above_hull_meV_per_atom": 28, "magnetic_order": "none"}, "notes_on_the_results": {"notes": ["Every transition is moved up by 0.49 eV, which makes the least direct gap 2.92 eV, as in HSE06. The band gap in HSE06 is 2.63 eV, and without phonons nothing is absorbed between the two.", "The transition across r²SCAN's least direct gap, at a point near k = (0.4, 0, −0.01), is weak: its Kane energy 2|p|²/m is 0.05 eV, as a mean over polarisations. The first transition at that point whose mean Kane energy is 1 eV or more lies 1.14 eV higher.", "Direct absorption that is under 1 per μm, but can still matter in a thick piece, begins at the least direct gap of 2.92 eV.", "Some polarisation reaches 1 per μm at 3.27 eV, and at 3.80 eV all of them do, a spread of 0.53 eV. The first polarisation lies along b and the last nearly perpendicular to the bc plane, 90° apart.", "Up to 10 eV, the mean ε₂, smoothed, has a peak of 8.7 at 6.9 eV.", "Sunlight (AM1.5G) offers 4.7 mA/cm² above the band gap of 2.63 eV, of which a film 500 nm thick on a mirror, with no reflection at its front, absorbs 0.8 by direct transitions. With only the radiative loss of a perfect absorber with that gap, a film's efficiency would be 1.7%."]}, "run_times": {"this_property": ["HSE06 single point with band energies (14 atoms, 24 k-points, bands at 3 k-points): 26 s on 16 vCPUs (AMD EPYC).", "r²SCAN single point with independent-particle optics, 2 runs (14 atoms, 60 k-points): 22 s (1 k-point for the optics, 59 empty bands) and 6.5 min (98 empty bands) on 4 vCPUs (AMD EPYC).", "Together these used 35 vCPU-minutes."]}}